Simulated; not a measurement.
{"formula": "Sr2NiZrO6", "space_group": "Fm-3m", "property": "Bader charges", "method": {"name": "r²SCAN+U (U = 2.4 eV on Ni), with Bader's analysis of the density", "program": "our DFT code", "known_error": "In our tests on over 100 crystals, our DFT code's and VASP's mean charges of an element differed by 0.01 e in the median, and by about 0.3 e at most, in perchlorates, where our DFT code's match a calculation with all the electrons."}, "notes": ["A Bader charge is not an oxidation state: in a salt it's usually smaller, and in an alloy it also counts how the atoms share the space.", "Our own script averages the atoms' charges, and gives any maximum of the density on a bond between two like atoms of a non-metal or metalloid to those atoms.", "The remaining notes are on the crystal's structure and ground state.", "In a compound of low-spin Fe, Co or Ni without moments, the gap in r²SCAN+U can be too wide as well as too narrow."], "values": {"mean_charges_e": {"Sr": 1.63, "Ni": 1.62, "Zr": 2.57, "O": -1.24}, "mean_basin_volumes_Å3": {"Sr": 15.6, "Ni": 6.5, "Zr": 9.6, "O": 12.2}}, "structure": {"cell": {"a": 7.844}, "sites": [["Sr", "8c", 0.25, 0.25, 0.25], ["Ni", "4a", 0, 0, 0], ["Zr", "4b", 0.5, 0.5, 0.5], ["O", "24e", 0.2379, 0, 0]], "relaxed_in": "r²SCAN+U (U = 2.4 eV on Ni)", "starting_structure": "a calculated one from the Alexandria database"}, "ground_state": {"method": "r²SCAN+U", "program": "our DFT code", "energy_above_hull_meV_per_atom": 53, "magnetic_order": "none"}, "run_times": {"this_property": ["Our DFT code, r²SCAN+U single point with Bader charges (10 atoms, 7×7×7 k-mesh): 11 s on 4 vCPUs (AMD EPYC)."]}}